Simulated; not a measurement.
{"formula": "GeNb2Te4", "space_group": "P2_1/c", "property": "self-trapping of a carrier as a small polaron", "of": {"carrier": "hole"}, "method": {"name": "r²SCAN+rVV10 supercell at one k-point, searched from several distortions in PBEsol, with the carrier's self-interaction avoided by taking its energy from an orbital of the distorted, neutral cell and its forces from a run with a twentieth of it", "program": "VASP 6.6.1, with our DFT code for the permittivities", "known_error": "In 34 cases in oxides and halides, of which only three were free holes, it agreed with measurement on whether a carrier traps itself."}, "notes": ["A starting distortion around a single atom was calculated for Nb and Te, and for no other element.", "Only a few of the crystal's bonds and sites were distorted, so a trap elsewhere isn't ruled out.", "The values leave out spin–orbit coupling."], "caution": "The crystal's structure or ground state is in some doubt; see the notes after the results.", "structure": {"cell": {"a": 6.483, "b": 7.947, "c": 15.053, "beta": 107.4}, "sites": [["Ge", "4e", 0.25, 0.1253, 0.2495], ["Nb", "4e", 0.144, 0.715, 0.7499], ["Nb", "4e", 0.3558, 0.0344, 0.7503], ["Te", "4e", 0.0564, 0.011, 0.3813], ["Te", "4e", 0.1266, 0.5112, 0.3819], ["Te", "4e", 0.3733, 0.7387, 0.1185], ["Te", "4e", 0.4447, 0.241, 0.1182]], "relaxed_in": "r²SCAN+rVV10", "starting_structure": "a calculated one from the Materials Project"}, "values": {"trapping_energy_eV": 0.0}, "ground_state": {"method": "r²SCAN+rVV10", "program": "our DFT code", "energy_above_hull_meV_per_atom": 0, "magnetic_order": "none"}, "notes_on_the_results": {"notes": ["The supercell has 56 atoms, and its images lie 10.3 Å apart. In that cell, at one mean-value k-point, away from Γ, VASP relaxed six starting distortions with PBEsol, in which none bound the hole, and then the likeliest of them with r²SCAN+rVV10. In r²SCAN+rVV10, at that k-point, the undistorted cell's highest filled orbital is 82% on Nb and 13% on Te, counting only what lies within spheres about the atoms.", "No self-trapped hole was found. From the likeliest starting structure it spread too far to count as localised in both functionals, even when the forces that it exerts on the atoms were artificially increased. So the trapping energy is given as 0. A large polaron, wider than the cell, isn't ruled out.", "The remaining notes are on the crystal's structure and ground state.", "The ground state's band edges weren't searched for again with spin–orbit coupling, so its gap with that may be too wide.", "In r²SCAN+rVV10, a gap as narrow as this crystal's is often half the real one, or less."]}, "run_times": {"this_property": ["Our DFT code, r²SCAN single point, 2 runs (28 atoms): 11 s (18 k-points) and 24 s (60 k-points) on 16 vCPUs.", "Our DFT code, r²SCAN single point with band energies, 2 runs (28 atoms, 36 k-points): 84 s (bands at 14 k-points) and 2.0 min (bands at 92 k-points) on 4 vCPUs (Intel Xeon).", "Our DFT code, r²SCAN DFPT permittivity and Born charges with their ground state (28 atoms, 18 k-points): 22 min on 16 vCPUs (AMD EPYC).", "Our DFT code, r²SCAN DFPT Γ-point phonons with their ground state (28 atoms, 18 k-points): 3.6 h on 16 vCPUs (AMD EPYC)."]}}